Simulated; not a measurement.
{"formula": "BaGaAlTe4", "space_group": "P4/nbm", "property": "point defect", "of": {"defect": "Ga on Al's site"}, "method": {"name": "r²SCAN+rVV10 supercell at one k-point, searched from several starting structures in PBEsol, corrected for its size, and set against HSE06's band edges", "program": "VASP 6.6.1, with our DFT code for the band edges and the permittivity, and pydefect 0.10.1 for the correction"}, "notes": ["Charges from +2 to −2 were calculated, in a supercell of 56 atoms whose images lie 13.4 Å apart. There, at one mean-value k-point, away from Γ, VASP relaxed 14 defect structures with PBEsol, and then, with r²SCAN+rVV10, the best at each charge that the defect held. A relaxation stops, often at its first step in the second functional, once it is predicted to gain under 4 meV more in the first or 8 meV in the second, and that gain is counted. One that runs out of steps may have up to 50 meV left. The size correction (after Kumagai and Oba) uses a static permittivity of 9.3 to 11.8 by axis.", "An electron that might trap itself beside it wasn't sought. Only the nearest neighbours are listed, so longer bonds may be left out.", "The remaining notes are on the crystal's structure and ground state.", "The gap in r²SCAN+rVV10 is typically 20 to 30% too narrow, by our tests.", "With spin–orbit coupling a gap in r²SCAN+rVV10 is usually too narrow, so it needn't be nearer the real one than the gap without."], "structure": {"origin_choice": 2, "cell": {"a": 8.511, "c": 6.724}, "sites": [["Ba", "2a", 0.25, 0.25, 0], ["Ga", "2c", 0.75, 0.25, 0], ["Al", "2d", 0.75, 0.25, 0.5], ["Te", "8m", 0.0812, 0.9188, 0.2525]], "relaxed_in": "r²SCAN+rVV10", "starting_structure": "a calculated one, made by putting other elements into a structure from the Materials Project or the Crystallography Open Database and relaxing it with the learned potential PET-OMat"}, "values": {"host_band_gap_eV": 1.67, "stable_charges": [0], "transition_levels": [], "formation_energy_with_fermi_level_at_valence_band_top_eV": {"0": 0.0}, "formation_energy_with_fermi_level_in_mid_gap_eV": 0.0, "growth_for_these_energies": {"favours_the_defect": "most", "chemical_potentials_from_elements_at_0_K_eV": {"Ga": -0.58, "Al": -1.04}, "in_equilibrium_with": ["solid BaGa₂Te₄ (structure by analogy)"]}, "opposite_growth": {"chemical_potentials_from_elements_at_0_K_eV": {"Ga": -0.58, "Al": -1.03}, "in_equilibrium_with": ["solid BaAl₂Te₄ from the Materials Project"], "adds_to_formation_energy_eV": 0.01}}, "ground_state": {"method": "r²SCAN+rVV10", "program": "our DFT code", "energy_above_hull_meV_per_atom": 0, "magnetic_order": "none"}, "notes_on_the_results": {"notes": ["Aligned by the mean electrostatic potential, HSE06's valence-band top lies 0.20 eV below r²SCAN+rVV10's, and its conduction-band bottom 0.17 eV above r²SCAN+rVV10's, whose gap is 1.29 eV with the supercell's settings. These values leave out spin–orbit coupling, which narrows the ground state's gap by 0.25 eV. Unless it is said below, a deep level stays put while those edges move, so its depth changes by that edge's shift.", "The defect is neutral at every Fermi level, with no level in the gap.", "At a charge of 0, it has 4 Te at 2.63 Å, where Al had 4 Te at 2.63 Å."], "on_the_method": {"known_error": "This sort of defect wasn't checked systematically, but donors' levels deeper than 0.1 eV were 0.4 eV from measured ones on average, and anion vacancies' 0.6 eV; formation energies were 0.5 eV off for Schottky and Frenkel pairs, nearly all in halides, and a like calculation of neutral oxygen vacancies was 0.8 eV off."}}, "run_times": {"this_property": ["Our DFT code, r²SCAN single point, 2 runs (14 atoms): 13 s (24 k-points) and 21 s (72 k-points) on 4 vCPUs (AMD EPYC).", "Our DFT code, r²SCAN single point with band energies (14 atoms, 24 k-points, bands at 34 k-points): 16 s on 16 vCPUs (AMD EPYC).", "Our DFT code, r²SCAN single point with band energies, 2 runs (14 atoms, 24 k-points): 19 s (bands at 11 k-points) and 19 s (bands at 8 k-points) on 4 vCPUs (AMD EPYC).", "Our DFT code, HSE06 single point with band energies (14 atoms, 36 k-points, bands at 1 k-point): 3.0 min on 16 vCPUs (AMD EPYC).", "Our DFT code, r²SCAN single point with band energies (14 atoms, 54 k-points, bands at 4 k-points): 16 s on 4 vCPUs (AMD EPYC).", "Our DFT code, r²SCAN DFPT Γ-point phonons, permittivity and Born charges with their ground state (14 atoms, 54 k-points, further k-points of its own for the field's response): 78 s on 16 vCPUs (AMD EPYC).", "pydefect, finite-size charge corrections, 13 runs: 2 s each on 4 vCPUs, summing to 26 s.", "Its runs, timed or not, include those on the perfect crystal, and any on an element, but not those behind its hull of competing phases."]}}